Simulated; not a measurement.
{"formula": "TlAtCl4", "space_group": "Fddd", "property": "relaxed structure and formation energy", "method": {"name": "r²SCAN+rVV10", "program": "our DFT code", "known_error": "On compounds with a large volume per atom in our tests, it missed measured formation enthalpies by 0.06 eV per atom and volumes by 1.7% on average."}, "notes": ["A learned potential took the relaxation's first steps, and DFT finished it. No distortion of lower symmetry was looked for, except any that an order of spins or orbitals brings, so the crystal may be unstable against one.", "The values with spin–orbit coupling rest on a further run, with no atom moved. All the others leave it out. In our tests on six compounds, our DFT code and VASP differed by 0.01 eV per atom on average in the coupling's effect on the formation energy.", "The hull is built from a list of measured and predicted phases of these elements, in the same method. Most of those were relaxed by a learned potential and then loosely by DFT, which in a few left the potential's cell as it was.", "Our list of phases has no other structure of this formula, so none was compared.", "Nearly all the compounds of At from which the hull is built are copies of like elements' compounds, so a missing competing phase is likelier than usual.", "Spin–orbit coupling, left out unless a result names it, is strong in At. In our r²SCAN tests it raised four astatides' formation energies by 0.2 eV per At atom, lowered KAtF₄'s by as much, and narrowed the astatides' gaps by up to 0.9 eV.", "Astatine has no stable isotope, so this crystal is radioactive.", "Without spin–orbit coupling, the gap in r²SCAN+rVV10 of a halide of Tl or Pb is typically about 10% too narrow."], "structure": {"origin_choice": 2, "cell": {"a": 9.023, "b": 12.372, "c": 14.005}, "sites": [["Tl", "8a", 0.125, 0.125, 0.125], ["At", "8b", 0.125, 0.125, 0.625], ["Cl", "32h", 0.0769, 0.3598, 0.0057]], "relaxed_in": "r²SCAN+rVV10", "before_relaxation": {"source": "a guess, made by putting other elements into another crystal's structure, with its cell estimated from like compounds, by learned potentials and a fit to DFT's volumes", "space_group": "Fddd", "origin_choice": 2, "cell": {"a": 8.986, "b": 12.862, "c": 13.828}, "sites": [["Tl", "8a", 0.125, 0.125, 0.125], ["At", "8b", 0.125, 0.125, 0.625], ["Cl", "32h", 0.0798, 0.3642, 0.0066]]}}, "values": {"formation_energy_eV_per_atom": -0.756, "energy_above_hull_meV_per_atom": 0, "band_gap_eV": 1.89, "gap_is_direct": false, "least_direct_gap_eV": 2.1, "density_g_per_cm3": 4.73, "volume_Å3_per_atom": 32.57, "magnetic_order": "none", "formation_energy_with_spin_orbit_eV_per_atom": -0.775, "band_gap_with_spin_orbit_eV": 2.02, "least_direct_gap_with_spin_orbit_eV": 2.39, "dimensions_of_bonding": 3, "is_polar": false, "nearest_neighbours_Å": {"At–Cl": 2.59, "Tl–Cl": 3.26}, "neighbours": {"Tl": "8 Cl (4 at 3.26 and 4 at 3.38 Å) [distorted TlCl₈ cube]", "At": "4 Cl at 2.59 Å", "Cl": "1 At at 2.59 Å and 2 Tl at 3.26 and 3.38 Å"}, "lowest_mixture_of_other_formulas": [{"formula": "AtCl3", "space_group": "P-1", "share_of_atoms": 0.5, "formation_energy_eV_per_atom": -0.494, "structure_is_by_analogy": true}, {"formula": "Tl2Cl3", "space_group": "Pnma", "share_of_atoms": 0.417, "formation_energy_eV_per_atom": -1.147, "structure_is_from": "the Materials Project"}, {"formula": "AtCl", "space_group": "P2_1/c", "share_of_atoms": 0.083, "formation_energy_eV_per_atom": -0.334, "structure_is_by_analogy": true}], "energy_above_that_mixture_meV_per_atom": -3}, "notes_on_the_results": {"notes": ["Through its 8 Cl, Tl shares edges with 4 Tl and 2 At, and corners with 4 At. Through its 4 Cl, At shares edges with 2 Tl, and corners with 4 Tl.", "The formation energy is relative to hcp Tl, solid At₂ (a calculated form, as the solid has never been made) and Cl₂ molecules.", "The relaxed crystal is itself among the listed phases, one built by analogy with a form of TlICl₄.", "No moments survive from a start with parallel spins.", "The band gap is indirect, from a point near k = (0, 0.38, 0) to a point near k = (0.04, 0.24, 1). The least direct gap lies at Γ. Here k is in the reciprocal axes of the conventional cell."]}, "run_times": {"relaxation_and_ground_state": ["The learned potential PET-MAD, first guess at the structure, which DFT may not use (12 atoms): 9 s on 4 vCPUs (Intel Xeon).", "Our DFT code, r²SCAN+rVV10 single point, 2 runs (12 atoms, 3×3×3 k-mesh): 18 s and 62 s (spin-polarised) on 4 vCPUs (Intel Xeon).", "Our DFT code, r²SCAN+rVV10 relaxation (12 atoms, 3×3×3 k-mesh, 14 steps): 3.5 min on 4 vCPUs (Intel Xeon).", "Our DFT code, r²SCAN+rVV10 relaxation (12 atoms, 105 k-points, 2 steps): 20 s on 16 vCPUs (Intel Xeon).", "Our DFT code, r²SCAN+rVV10 single point with band energies, 2 runs (12 atoms, 3×3×3 k-mesh): 11 s (bands at 31 k-points) and 20 s (bands at 65 k-points) on 16 vCPUs (Intel Xeon).", "Our DFT code, r²SCAN+rVV10 single point with band energies (12 atoms, 3×3×3 k-mesh, bands at 17 k-points): 25 s on 4 vCPUs (Intel Xeon).", "Our DFT code, r²SCAN+rVV10+SOC single point with band energies, 2 runs (12 atoms, 3×3×3 k-mesh): 43 s (bands at 13 k-points) and 4.5 min (with a search for the band edges over many further k-points) on 16 vCPUs (Intel Xeon).", "Together these used 2.0 vCPU-hours."]}}